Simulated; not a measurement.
{"formula": "InGeS3", "space_group": "C2/m", "property": "one free layer's structure and bands, and the energy to peel it off the crystal", "method": {"name": "r²SCAN+rVV10, with HSE06 for the gap that is marked so", "program": "dft", "known_error": "In our tests its exfoliation energies lay within the wide scatter of measurements for three crystals and 35% under the one measurement for a fourth, the gaps of 11 monolayers were on average a fifth narrower than tunnelling spectra give on a substrate (which itself narrows them), and the ionisation energies of three dichalcogenides were within 0.15 eV of the usual values on a substrate, so that with the narrow gaps their affinities came out 0.4 to 0.6 eV too large, while wide-gap BN's ionisation energy was 1.5 eV too small. Those tests were all without HSE06."}, "notes": ["Here k is in the reciprocal vectors of the layer's cell.", "The layer's values leave out spin–orbit coupling.", "The shortest contact between the crystal's layers is S–S.", "The layer was relaxed with about 14 Å of vacuum between its images, keeping its symmetry, and wasn't tested for distortions or unstable vibrations. Its cell is converged to about 0.3% by its stress, with any steps made between relaxations in fixed cells.", "The space group and the ground state are the bulk crystal's, as are the sizes of the errors in the later notes, though their warnings about the method hold for the layer too."], "caution": "Some of these results are doubtful; see the notes after them.", "values": {"exfoliation_energy_meV_per_Å2": 17.6, "exfoliation_energy_meV_per_atom": 39, "layer_band_gap_eV": 1.22, "layer_gap_is_direct": false, "layer_least_direct_gap_eV": 1.51, "layer_valence_top_at": "a point near k = (0.15, −0.07)", "layer_conduction_bottom_at": "a point near k = (0, 0.28)", "layer_band_gap_hse06_eV": 1.71, "layer_ionisation_energy_eV": 5.89, "layer_electron_affinity_eV": 4.67, "layer_magnetic_order": "none", "layer_thickness_between_outermost_nuclei_Å": 8.62, "layer_strain_when_freed_percent": {"least": -0.8, "greatest": -0.4}, "layer_spacing_in_the_crystal_Å": 10.1, "shortest_contact_between_layers_Å": 3.5}, "structure": {"free_layer": {"layer_group_in_its_standard_setting": "c2/m11", "cell": {"a": 3.614, "b": 6.39, "gamma": 106.43}, "columns": ["element", "x", "y", "height_Å"], "atoms": [["In", 0.0956, 0.1911, -0.745], ["In", 0.9044, 0.8088, 0.745], ["Ge", 0.3999, 0.7999, -3.048], ["Ge", 0.6001, 0.2001, 3.048], ["S", 0.8565, 0.713, -4.308], ["S", 0.5781, 0.1562, -2.635], ["S", 0.3098, 0.6195, -1.122], ["S", 0.6902, 0.3805, 1.122], ["S", 0.4219, 0.8438, 2.635], ["S", 0.1435, 0.287, 4.308]], "relaxed_in": "r²SCAN+rVV10"}, "bulk_crystal": {"cell": {"a": 12.357, "b": 3.628, "c": 10.1, "beta": 90.83}, "sites": [["In", "4i", 0.0955, 0, 0.4294], ["Ge", "4i", 0.3999, 0, 0.201], ["S", "4i", 0.1456, 0, 0.9227], ["S", "4i", 0.3097, 0, 0.3903], ["S", "4i", 0.4227, 0, 0.7581]], "relaxed_in": "r²SCAN+rVV10", "starting_structure": "a calculated one from the Alexandria database"}}, "ground_state": {"method": "r²SCAN+rVV10", "program": "dft", "energy_above_hull_meV_per_atom": 87, "magnetic_order": "none"}, "notes_on_the_results": {"notes": ["Where the edges lie is less sure than the gap, since other valleys may come close.", "In HSE06, by the DFT code, at the same positions and without spin–orbit coupling, the layer's gap is 1.71 eV, indirect by 0.29 eV. The crystal's gap in HSE06 is 1.41 eV.", "The remaining notes are on the crystal's structure and ground state.", "The crystal lies 87 meV per atom above another structure of this formula, one from our own calculations in space group R-3.", "At its size, the gap in r²SCAN+rVV10 is typically 20 to 40% too narrow, by our tests, and can be under half the real one."]}, "run_times": {"this_property": ["r²SCAN+rVV10 single point, 8 runs (10 atoms, 180 k-points): 7 to 13 s each on 16 vCPUs (AMD EPYC), summing to 74 s.", "r²SCAN+rVV10 single point, 2 runs (10 atoms, cell with vacuum): 21 s (28 k-points) and 31 s (45 k-points) on 4 vCPUs (AMD EPYC).", "r²SCAN+rVV10 relaxation in a fixed cell, 4 runs (10 atoms, 45 k-points, cell with vacuum): from 12 s (7 steps) to 14 s (6 steps) on 16 vCPUs (AMD EPYC), summing to 54 s.", "r²SCAN+rVV10 single point with band energies, 2 runs (10 atoms, 28 k-points, cell with vacuum): 9 s (bands at 30 k-points) and 12 s (bands at 62 k-points) on 16 vCPUs (AMD EPYC).", "r²SCAN+rVV10 single point with band energies (10 atoms, 28 k-points, bands at 15 k-points, cell with vacuum): 24 s on 4 vCPUs (AMD EPYC).", "HSE06 single point with band energies (10 atoms, 54 k-points, bands at 4 k-points): 30 s on 32 vCPUs (AMD EPYC).", "HSE06 single point with band energies (10 atoms, 96 k-points, bands at 5 k-points): 30 s on 16 vCPUs (AMD EPYC).", "Together these used 69 vCPU-minutes."]}}